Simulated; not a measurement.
{"formula": "Y2WO6", "space_group": "P2_12_12_1", "property": "point defect", "of": {"defect": "Eu on Y's site", "site": ["Y", "4a", 0.0369, 0.2195, 0.8719]}, "method": {"name": "r²SCAN supercell at one k-point, searched from several starting structures in PBEsol, corrected for its size, and set against HSE06's band edges", "program": "VASP 6.6.1, with our DFT code for the band edges and the permittivity, and pydefect 0.10.1 for the correction", "known_error": "Levels of a 4f shell weren't checked against measurement, but in r²SCAN Eu's lay 1.1 and 2.9 eV nearer the valence band, in two crystals, than an empirical model of spectra puts them; formation energies were 0.5 eV off for Schottky and Frenkel pairs, nearly all in halides, and a like calculation of neutral oxygen vacancies was 0.8 eV off."}, "notes": ["The band edges are HSE06's, by our DFT code, 5.0 eV apart. Aligned by the mean electrostatic potential, HSE06's valence-band top lies 0.74 eV below r²SCAN's, and its conduction-band bottom 0.44 eV above r²SCAN's, whose gap is 3.81 eV with the supercell's settings. These values leave out spin–orbit coupling, which narrows the ground state's gap by 0.08 eV. Unless it is said below, a deep level stays put while those edges move, so its depth changes by that edge's shift.", "Each charge's spin was set by Hund's rule. An electron that might trap itself beside it wasn't sought. Only the nearest neighbours are listed, so longer bonds may be left out.", "The remaining notes are on the crystal's structure and ground state.", "A real form can lie above another if it is made at high pressure or temperature. DFT can also misrank two forms, as r²SCAN puts rutile above anatase, and hcp Co above bcc.", "In a wide-gap oxide of Ti, V, Nb, Ta, Mo or W, the gap in r²SCAN is typically 0 to 15% below the measured edge of absorption, by our tests."], "caution": "Some of these results are doubtful; see the notes after them.", "values": {"stable_charges": null, "transition_levels": null, "formation_energy_with_fermi_level_at_valence_band_top_eV": null, "formation_energy_with_fermi_level_in_mid_gap_eV": null}, "structure": {"cell": {"a": 5.22, "b": 9.049, "c": 9.905}, "sites": [["Y", "4a", 0.0196, 0.103, 0.4656], ["Y", "4a", 0.0369, 0.2195, 0.8719], ["W", "4a", 0.0392, 0.495, 0.3471], ["O", "4a", 0.0827, 0.8439, 0.0307], ["O", "4a", 0.1749, 0.9528, 0.2965], ["O", "4a", 0.1831, 0.6374, 0.8194], ["O", "4a", 0.1932, 0.6392, 0.2365], ["O", "4a", 0.2307, 0.1129, 0.0679], ["O", "4a", 0.2525, 0.4102, 0.9936]], "relaxed_in": "r²SCAN", "starting_structure": "a measured one from the Crystallography Open Database"}, "ground_state": {"method": "r²SCAN", "program": "our DFT code", "energy_above_hull_meV_per_atom": 16, "magnetic_order": "none"}, "notes_on_the_results": {"notes": ["Charges from +8 to −2 were calculated, in a supercell of 72 atoms whose images lie 10.4 Å apart. There, at one mean-value k-point, away from Γ, VASP relaxed 48 defect structures with PBEsol, and then, with r²SCAN, the best at each charge that the defect held. A relaxation stops, often at its first step in the second functional, once it is predicted to gain under 4 meV more in the first or 8 meV in the second, and that gain is counted. One that runs out of steps may have up to 50 meV left. The size correction (after Kumagai and Oba) uses a static permittivity of 16.9 to 19.6 by axis. Of two sites it is on the one that is lowest at a charge of 0, by 0.17 eV in PBEsol. Its other charges were started only there, and on another site its levels may differ.", "The defect's levels aren't settled, since at a charge of +8 a run didn't finish or didn't settle.", "The study goes on without counting those runs of the defect, so none of the numbers below is settled. As the Fermi level rises through the gap, the defect's charge goes from +8 to +5, then 0, then −1. (+8/+5) lies 0.17 eV above the valence-band top and 4.82 eV below the conduction-band bottom. It takes more than one electron at once (negative U), and there the charge +7 lies 1.73 eV higher and +6 lies 2.49 eV higher. (+5/0) lies 0.89 eV above the valence-band top and 4.09 eV below the conduction-band bottom. It takes more than one electron at once (negative U), and there the charge +4 lies 0.16 eV higher, +3 lies 0.39 eV higher, +2 lies 0.20 eV higher and +1 lies 0.05 eV higher. (0/−1) lies 3.52 eV above the valence-band top and 1.46 eV below the conduction-band bottom.", "At a charge of 0, with six unpaired electrons and 97% of the atoms' spin on one Eu, it has 7 O at 2.32 to 2.48 Å, where Y had 7 O at 2.28 to 2.39 Å. At a charge of −1, with seven unpaired electrons and 93% of the atoms' spin on one Eu, it has 7 O at 2.33 to 2.55 Å, where Y had 7 O at 2.28 to 2.39 Å. At a charge of +5, with one unpaired electron and 54% of the atoms' spin on one Eu, it has 7 O at 2.29 to 2.50 Å, where Y had 7 O at 2.28 to 2.39 Å. At a charge of +8, with two unpaired electrons and 44% of the atoms' spin on one Eu, it has 7 O at 2.24 to 2.52 Å, where Y had 7 O at 2.28 to 2.39 Å.", "Formation energy, not settled: −0.02 eV with the Fermi level in mid-gap (−4.98 eV at the valence-band top and −1.48 eV at the conduction-band bottom), under the conditions of growth that favour the defect most, with chemical potentials, counted from the elements at 0 K, of −5.39 eV for Eu and −7.11 eV for Y, in equilibrium with solid Eu₂WO₆ (structure by analogy). Where the energy is below zero, the defect would form until it had moved the Fermi level.", "At a charge of −1 the defect can capture a hole from the valence-band top, which frees 3.52 eV. Its luminescence isn't settled, since its levels aren't, so these numbers are only for information. The atoms then move, by 1.1 amu^½ Å in mass-weighted distance, and give 0.53 eV to phonons, so the emission peaks at 2.99 eV. Of that relaxation, 0.33 eV is the correction for the cell's size, mostly for the ions' polarisation beyond it. The motion and its forces are only those within the cell. By the forces that set off that motion, the phonons' mean energy is 71 meV, and so the Huang–Rhys factor is 7.5. That makes the band 0.46 eV wide at half its height in the cold, and 0.49 eV at 300 K. The two states' parabolas cross 4.2 eV up, which is the classical barrier to capture without light. Any error in HSE06's gap passes into these energies.", "At a charge of +8 at least one starting structure didn't settle, or rearranged the whole cell, and is left out. Where Eu has a partly filled d or f shell, its levels are less sure, since r²SCAN misplaces such a shell. Spin–orbit coupling is left out, though it is strong in the f shell of Eu. That near the valence-band top, and at so high a charge, (+8/+5) may not lie in the gap at all, given the error of the correction for the cell's size. At a charge of +8 the correction for the cell's size is 2.7 eV. It takes the charge as a point, and hasn't been tested here at so high a charge, so what rests on that state is less sure than usual.", "The remaining notes are on the crystal's structure and ground state.", "The crystal lies 16 meV per atom above another structure of this formula, one from the Materials Project in space group P2/c."]}, "run_times": {"this_property": ["Our DFT code, r²SCAN single point (36 atoms, 24 k-points): 27 s on 4 vCPUs (AMD EPYC).", "Our DFT code, HSE06 single point with band energies (36 atoms, 12 k-points, bands at 3 k-points): 3.7 min on 16 vCPUs (AMD EPYC).", "Our DFT code, r²SCAN single point with band energies (36 atoms, 54 k-points, bands at 4 k-points): 15 s on 16 vCPUs (AMD EPYC).", "Our DFT code, r²SCAN DFPT Γ-point phonons, permittivity and Born charges with their ground state (36 atoms, 24 k-points, further k-points of its own for the field's response): 2.8 min on 16 vCPUs (AMD EPYC).", "pydefect, finite-size charge corrections, 55 runs: 2 to 3 s each on 4 vCPUs, summing to 1.9 min.", "Its runs, timed or not, include those on the perfect crystal, and any on an element, but not those behind its hull of competing phases."]}}